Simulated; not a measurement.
{"title": "On bare rutile SnO₂(110), SiF₄ hands one F to one Sn atom, while the rest of it bonds to an O atom", "sort": "barrier of a ligand's transfer to an oxide", "process": "A model of a step in thermal atomic layer etching. Materials and reagents are varied systematically, so this pair needn't be a known or workable etch.", "equation": "O* + SiF₄ → O–SiF₃* + F*", "notation": "A star marks what is bound to the surface. Each gas is the one written molecule, though some would condense or form dimers, as those of Al and Ga do strongly.", "surface": "bare rutile SnO₂(110). The reacting atom is one of the top Sn atoms, chosen for its low coordination. It starts with 5 O as neighbours. Only paths that hand the ligand to that atom were searched.", "series": [{"series": "On oxides, SiF₄ hands one F to a metal atom, while the rest of it bonds to an O atom", "what_changes": "the surface", "here": "bare rutile SnO₂(110)"}, {"series": "On the (110) face of a rutile dioxide, SiF₄ hands one F to a metal atom, while the rest of it bonds to an O atom", "what_changes": "the compound", "here": "SnO₂"}, {"series": "On bare rutile SnO₂(110), a reagent hands one F to one Sn atom, while the rest of it bonds to an O atom", "what_changes": "the reagent", "here": "SiF₄"}, {"series": "On bare rutile SnO₂(110), MF₄ hands one F to one Sn atom, while the rest of it bonds to an O atom", "what_changes": "the central atom M", "here": "Si"}], "method": {"slab": "The slab was cut from the bulk crystal, with 4 trilayers, of which the lowest 2 are held. Its back is bare and relaxed. For this record DFT relaxed all but the 72 held atoms of the slab's 144 (Sn₄₈O₉₆), in a periodic cell of 11.71 by 11.71 Å at 70° (1.29 nm²) that is 27.5 Å high.", "dft": "Plane-wave PAW DFT, with a cutoff of 570 eV (around which the plane waves fade out), the Γ point alone, Gaussian smearing of 0.02 eV and a dipole correction. Each gas is one molecule in a box, at the same cutoff. Structures were converged on r²SCAN+rVV10's own forces, to 0.03 eV/Å unless a doubt says otherwise, by our optimiser, in which a learned potential only chooses the next point. Each energy is then a single point with a search for lower electronic states, magnetic ones included. The values in HSE06-D3(BJ), rev-vdW-DF2, RPBE and ωB97M-V are such single points on r²SCAN+rVV10's structures, and not those methods' own minima or saddles. RPBE has no dispersion term, so can put a state that dispersion binds, as it does a large adsorbed molecule, far too high.", "search": "Paths were searched with the potential PET-MAD (PET-MAD-S 1.6, learned from r²SCAN without spin), with D3(BJ) added. From 32 choices of reacting atoms it relaxed 199 poses with the bonds half made, tried to climb from 25 of them to saddles, and drove the bonds from 20 other starts, and found 34 paths, repeats included. The choices were of these sorts: Si goes to a bridging O that isn't bonded to that Sn atom; Si goes to a bridging O of the same Sn atom. 2 of the lowest paths were then tried in DFT. The record gives one that runs downhill from the gas if there is one, and otherwise the lowest, preferring those without side reactions. Each saddle has a negative curvature in DFT, and was followed down on both sides. A lower path, or another reaction altogether, may exist. The chosen path began with the reagent's centre already on the anion, so DFT also sought the way there, by drawing that bond apart.", "zero_point_terms": "They are harmonic, from the vibrations of 14 atoms at and around the reacting bonds, with all the others held.", "warnings": "The optimiser's points go through the program's interface for dynamics, which can warn of a trajectory's energy whenever the search jumps to an unrelated structure. A real change of electronic state at a given structure shows against its single point, and is then listed as a doubt."}, "known_errors": ["This sort of step hasn't been checked against measurements on surfaces.", "A search with twice the effort and another seed led DFT to a highest saddle or a product over 0.1 eV lower in 8 of 28 repeated cases (by up to 1.19 eV), and to another sort of outcome in 3. On bare oxides alone, it found a lower one in 4 of 7. A finer k-mesh changed 14 cases' energies by 0.003 eV on average (0.4% of their mean size), and by at most 0.01.", "Molecules and crystals passed our check of the changes between like cases, against measured or tabulated enthalpies, which include the vibrations that these energies lack. r²SCAN+rVV10's mean errors, with their shares of the enthalpies' mean size, were 0.17 eV (5%) for 19 sublimations of halides, 0.10 eV (9%) for 13 gaseous dimers and adducts, 0.31 eV (33%) for 9 gas reactions that each exchange two to four F for Cl (half of it from InF₃ alone) and 0.33 eV (35%) for 4 reactions that form gaseous acetylacetonates. In the first two groups its values mostly lie above the enthalpies. On r²SCAN+rVV10's structures the four shares were 4, 8, 50 and 52% in HSE06-D3(BJ); 11, 10, 39 and 46% in rev-vdW-DF2; 43, 42, 41 and 53% in RPBE; 4, 5, 35 and 24% in ωB97M-V.", "Energies are electronic ones, extrapolated to no smearing, with no zero-point, thermal or entropy terms and no spin–orbit coupling. They hold for this slab and coverage, and the slab's size wasn't varied for this case.", "Products in which the halogen has also taken the site of one of the surface's O weren't sought, so the series leave out the few that turned up. "], "doubts": ["Binding on this face changes with the number of layers. On the bare slab, split water is bound about 0.1 eV (6%) more weakly than with five or six.", "Some of these results are doubtful; see the notes after them."], "reacting_bonds": {"site_and_mechanism": "Si goes to a bridging O that isn't bonded to that Sn atom", "bonds_to_form": ["F146–Sn116", "Si145–O143"], "bonds_to_break": ["Si145–F146"]}, "outcome": "One saddle was found on the path.", "values": [{"quantity": "barrier", "definition": "The energy of the saddle less that of the path's start.", "eV": {"r²SCAN+rVV10": 0.01, "HSE06-D3(BJ)": 0.0, "rev-vdW-DF2": 0.0, "RPBE": 0.0, "ωB97M-V": 0.0}, "agreement": "The slab's 4 methods with dispersion span 0.01 eV.", "zero_point_term_to_add_eV": {"r²SCAN+rVV10": 0.0}}, {"quantity": "saddle's energy from the gas", "definition": "The energy of the saddle less that of the reactants apart. It's negative where the saddle lies below the gas's level.", "eV": {"r²SCAN+rVV10": -0.97, "HSE06-D3(BJ)": -0.89, "rev-vdW-DF2": -0.6, "RPBE": 0.24, "ωB97M-V": -1.0}, "agreement": "The slab's 4 methods with dispersion agree on the sign, and span 0.40 eV, or 41% of r²SCAN+rVV10's value. RPBE, without dispersion, has the opposite sign to r²SCAN+rVV10.", "zero_point_term_to_add_eV": {"r²SCAN+rVV10": 0.03}}, {"quantity": "reverse barrier", "definition": "The energy of the saddle less that of the path's end.", "eV": {"r²SCAN+rVV10": 0.9, "HSE06-D3(BJ)": 0.95, "rev-vdW-DF2": 0.86, "RPBE": 0.98, "ωB97M-V": 0.94}, "agreement": "The slab's 4 methods with dispersion span 0.09 eV, or 10% of r²SCAN+rVV10's value.", "zero_point_term_to_add_eV": {"r²SCAN+rVV10": 0.0}}, {"quantity": "largest rise", "definition": "Each method's own largest rise from one state to a later one, between the reactants and the products, among the states that it calculated. In r²SCAN+rVV10 it's from the path's start to the saddle.", "eV": {"r²SCAN+rVV10": 0.01, "HSE06-D3(BJ)": 0.0, "rev-vdW-DF2": 0.0, "RPBE": 0.25, "ωB97M-V": 0.0}, "agreement": "The slab's 4 methods with dispersion span 0.01 eV.", "zero_point_term_to_add_eV": {"r²SCAN+rVV10": 0.0}}, {"quantity": "adsorption energy", "definition": "The energy of the path's start less that of the reactants apart. It's negative where the gas binds. That state is a chemically bound adduct, with Si145–O143 formed. Only places near the reacting sites were searched.", "eV": {"r²SCAN+rVV10": -0.98, "HSE06-D3(BJ)": -0.9, "rev-vdW-DF2": -0.6, "RPBE": 0.25, "ωB97M-V": -1.0}, "agreement": "The slab's 4 methods with dispersion agree on the sign, and span 0.40 eV, or 41% of r²SCAN+rVV10's value. RPBE, without dispersion, has the opposite sign to r²SCAN+rVV10.", "zero_point_term_to_add_eV": {"r²SCAN+rVV10": 0.03}}, {"quantity": "reaction energy", "definition": "The energy of the path's end less that of the reactants apart. It's negative where the step releases energy. The product is the minimum in which this path ends, and may not be the lowest.", "eV": {"r²SCAN+rVV10": -1.87, "HSE06-D3(BJ)": -1.84, "rev-vdW-DF2": -1.46, "RPBE": -0.73, "ωB97M-V": -1.94}, "agreement": "The slab's 4 methods with dispersion agree on the sign, and span 0.48 eV, or 26% of r²SCAN+rVV10's value. RPBE, without dispersion, has the same sign as r²SCAN+rVV10.", "zero_point_term_to_add_eV": {"r²SCAN+rVV10": 0.03}}, {"quantity": "reaction energy to the lowest product found", "definition": "The same equation's energy, to the lowest product of a separate search over sites and conformers, which a learned potential proposed and DFT relaxed. No path to that product was calculated. This case's series take this value. Its route or site: Si goes to a bridging O that isn't bonded to that Sn atom. In it Sn116 is bonded to F149, O134, O133, O127, O104 and O128; O143 is bonded to Si145, Sn124 and Sn125; Si145 is bonded to F146, F147, O143 and F148; F149 is bonded to Sn116. r²SCAN+rVV10 chose that product, and in RPBE the path's own is lower.", "eV": {"r²SCAN+rVV10": -1.93, "HSE06-D3(BJ)": -1.87, "rev-vdW-DF2": -1.45, "RPBE": -0.61, "ωB97M-V": -2.02}, "agreement": "The slab's 4 methods with dispersion agree on the sign, and span 0.57 eV, or 30% of r²SCAN+rVV10's value. RPBE, without dispersion, has the same sign as r²SCAN+rVV10."}], "rate_constants": {"about": "log₁₀ of rates in s⁻¹ over one saddle at one site, by harmonic transition-state theory. Each takes its method's energies, and r²SCAN+rVV10's quantum vibrations of the atoms that the zero-point terms cover, with those under 50 cm⁻¹ raised to that. The spread is that of the methods with dispersion. It isn't the whole error, since tunnelling, other paths, anharmonic motion and the other atoms' entropy are left out. None is given where a barrier is too low for the theory, or from a molecule that the method binds by under 3kT. They haven't been checked against measurements, and aren't rates of growth or etching.", "tables": [{"of": "Backwards from the path's end over the saddle.", "rates": [{"celsius": 150, "log10_per_second": {"r²SCAN+rVV10": 1.0, "HSE06-D3(BJ)": 0.4, "rev-vdW-DF2": 1.5, "RPBE": 0.1, "ωB97M-V": 0.5}, "spread_in_decades": 1.1}, {"celsius": 250, "log10_per_second": {"r²SCAN+rVV10": 3.0, "HSE06-D3(BJ)": 2.5, "rev-vdW-DF2": 3.4, "RPBE": 2.3, "ωB97M-V": 2.6}, "spread_in_decades": 0.9}, {"celsius": 350, "log10_per_second": {"r²SCAN+rVV10": 4.4, "HSE06-D3(BJ)": 4.0, "rev-vdW-DF2": 4.7, "RPBE": 3.8, "ωB97M-V": 4.0}, "spread_in_decades": 0.7}]}]}, "notes": ["The bond Si145–O143 is already made at the path's start, so the reagent is chemically bound there. Any barrier on the way into that adduct is unknown."], "states": {"about": "All of these are r²SCAN+rVV10's, unless a key names another method. An atom's number is its place in the cell, and a bonded neighbour is any atom within about 1.3 times the sum of the covalent radii, which at a saddle can be a mere contact. Energies count from the surface before the step, with any arriving gas far away. An imaginary wavenumber is from DFT's curvature along a direction that the optimiser's model gave, so its size is a lower limit. A slab's gap and edges are those of the whole thin slab at its k-points, surface states and underside included, so they aren't the material's own. Where a molecule has no bound empty level, its LUMO is a state of its box. The dipole is the whole cell's, and is positive where its positive end is on top.", "in_order": [{"state": "the surface before the step", "is": "a minimum", "bonded_neighbours_Å": {"Sn116": "O104 1.98, O127 2.05, O128 2.05, O134 2.05, O133 2.05", "O143": "Sn124 1.98, Sn125 1.98"}, "bader_charges_e": {"Sn116": 2.53, "O143": -1.22}, "gap_eV": {"r²SCAN+rVV10": 1.44, "HSE06-D3(BJ)": 2.43}, "band_edges_from_the_vacuum_eV": {"r²SCAN+rVV10": {"highest_filled": -7.84, "lowest_empty": -6.4}, "HSE06-D3(BJ)": {"highest_filled": -8.65, "lowest_empty": -6.22}}, "dipole_e_Å": -0.02}, {"state": "the arriving gas", "is": "a molecule of SiF₄", "lengths_Å": {"Si145–F146": 1.56}, "bonded_neighbours_Å": {"Si145": "F149 1.56, F147 1.56, F148 1.56, F146 1.56", "F146": "Si145 1.56"}, "bader_charges_e": {"Si145": 3.4, "F146": -0.85}, "homo_lumo_gap_eV": {"r²SCAN+rVV10": 10.54, "HSE06-D3(BJ)": 11.55}}, {"state": "the path's start", "is": "a minimum", "energy_eV": -0.98, "lengths_Å": {"F146–Sn116": 2.15, "Si145–O143": 1.83, "Si145–F146": 1.75}, "bonded_neighbours_Å": {"Sn116": "O104 2.04, O134 2.06, O133 2.06, O128 2.06, O127 2.06, F146 2.15", "O143": "Si145 1.83, Sn124 2.08, Sn125 2.08", "Si145": "F149 1.58, F148 1.59, F147 1.60, F146 1.75, O143 1.83", "F146": "Si145 1.75, Sn116 2.15"}, "bader_charges_e": {"Sn116": 2.62, "O143": -1.4, "Si145": 3.39, "F146": -0.84, "sum over the atoms from the gas": -0.02}, "gap_eV": {"r²SCAN+rVV10": 1.45, "HSE06-D3(BJ)": 2.45}, "dipole_e_Å": -0.53}, {"state": "the saddle", "is": "a saddle", "energy_eV": -0.97, "lengths_Å": {"F146–Sn116": 2.13, "Si145–O143": 1.81, "Si145–F146": 1.78}, "angles_deg": {"Si145–F146–Sn116": 141, "F146–Si145–O143": 85}, "imaginary_wavenumber_per_cm": 44, "bonded_neighbours_Å": {"Sn116": "O104 2.04, O134 2.06, O133 2.06, O127 2.06, O128 2.06, F146 2.13", "O143": "Si145 1.81, Sn124 2.08, Sn125 2.08", "Si145": "F149 1.58, F148 1.59, F147 1.60, F146 1.78, O143 1.81", "F146": "Si145 1.78, Sn116 2.13"}, "bader_charges_e": {"Sn116": 2.62, "O143": -1.42, "Si145": 3.39, "F146": -0.84, "sum over the atoms from the gas": -0.01}, "gap_eV": {"r²SCAN+rVV10": 1.46, "HSE06-D3(BJ)": 2.45}, "dipole_e_Å": -0.54}, {"state": "the path's end", "is": "a minimum", "energy_eV": -1.87, "lengths_Å": {"F146–Sn116": 1.93, "Si145–O143": 1.63, "Si145–F146": 2.98}, "bonded_neighbours_Å": {"Sn116": "F146 1.93, O134 2.07, O133 2.07, O104 2.09, O128 2.10, O127 2.10", "O143": "Si145 1.63, Sn125 2.15, Sn124 2.15", "Si145": "F147 1.56, F149 1.56, F148 1.57, O143 1.63", "F146": "Sn116 1.93"}, "bader_charges_e": {"Sn116": 2.65, "O143": -1.51, "Si145": 3.38, "F146": -0.73, "sum over the atoms from the gas": 0.09}, "gap_eV": {"r²SCAN+rVV10": 1.44, "HSE06-D3(BJ)": 2.43}, "dipole_e_Å": -0.24}]}, "structures": {"about": "Positions in Å of the reacting groups and the atoms that hold them, with the vacuum along +z. The minima and saddles are r²SCAN+rVV10's. The slab is periodic in its plane, so two bonded atoms may be printed a cell apart.", "the path's start": "O104 12.41 4.57 15.38; Sn116 12.37 4.64 17.41; Sn124 9.13 6.39 17.65; Sn125 11.83 8.28 17.65; O127 10.30 4.70 17.40; O128 13.01 6.60 17.40; O133 11.78 2.68 17.65; O134 14.41 4.52 17.65; O143 10.64 7.10 18.87; Si145 11.17 6.34 20.45; F146 12.01 5.16 19.47; F147 11.75 5.53 21.71; F148 11.91 7.70 20.80; F149 9.65 6.08 20.78", "the saddle": "O104 12.41 4.57 15.38; Sn116 12.36 4.64 17.42; Sn124 9.13 6.38 17.64; Sn125 11.83 8.28 17.63; O127 10.30 4.70 17.40; O128 13.01 6.60 17.36; O133 11.78 2.68 17.66; O134 14.41 4.52 17.65; O143 10.65 7.10 18.86; Si145 11.20 6.41 20.44; F146 12.04 5.20 19.45; F147 11.99 5.73 21.65; F148 11.60 7.90 20.86; F149 9.74 5.89 20.78", "the path's end": "O104 12.41 4.58 15.41; Sn116 12.40 4.59 17.50; Sn124 9.11 6.36 17.58; Sn125 11.86 8.29 17.57; O127 10.31 4.71 17.43; O128 13.01 6.59 17.43; O133 11.77 2.62 17.52; O134 14.47 4.51 17.53; O143 10.54 7.25 18.91; Si145 10.70 7.04 20.52; F146 12.27 4.76 19.41; F147 12.20 7.15 20.95; F148 9.92 8.21 21.22; F149 10.07 5.69 20.97"}, "notes_on_the_results": {"doubts": ["The scan of the way into the adduct rose to about the highest given state's energy or above, and the way in from beyond its end wasn't calculated. So a higher saddle further out isn't ruled out."]}, "run_times": ["search for a molecule's low forms with the learned potential OrbMol-v2 (5 atoms): 18 s on 8 vCPUs (AMD EPYC).", "search for the step's paths with the learned potential PET-MAD and D3(BJ) (149 atoms): 2,314 s on 16 vCPUs (Intel Xeon).", "r²SCAN+rVV10 relaxation, with the learned potential PET-MAD choosing the steps, 8 runs (144 to 149 atoms): 42 to 148 s each on 16 vCPUs (AMD EPYC, Intel Xeon).", "r²SCAN+rVV10 single point, with a search for lower electronic states, 11 runs (144 to 149 atoms): 67 to 227 s each on 16 vCPUs (AMD EPYC, AMD EPYC 9755, Intel Xeon).", "r²SCAN+rVV10 relaxation of a molecule in the DFT code, with the learned potential PET-MAD choosing the steps (5 atoms): 31 s on 8 vCPUs (AMD EPYC).", "r²SCAN+rVV10 single point of a molecule in the DFT code, with a search for lower electronic states (5 atoms): 36 s on 8 vCPUs (Intel Xeon).", "r²SCAN+rVV10 search for saddles and their ends in the DFT code, with the learned potential PET-MAD choosing the steps, 2 runs (149 atoms): 457 to 1,176 s each on 16 vCPUs (AMD EPYC).", "search for the lowest product with the learned potential PET-MAD and D3(BJ) (149 atoms): 632 s on 16 vCPUs (AMD EPYC).", "rev-vdW-DF2 single point, with a search for lower electronic states, 2 runs (144 to 149 atoms): 105 to 116 s each on 16 vCPUs (AMD EPYC 9755).", "RPBE single point, with a search for lower electronic states, 2 runs (144 to 149 atoms): 64 to 93 s each on 16 vCPUs (AMD EPYC 9755, Intel Xeon 6975P-C).", "HSE06-D3(BJ) single point, with a search for lower electronic states, 2 runs (144 to 149 atoms): 15 to 17 s each on one H100.", "ωB97M-V single point, with a search for lower electronic states, 2 runs (144 to 149 atoms): 28 to 33 s each on one H100.", "rev-vdW-DF2 single point of a molecule in the DFT code, with a search for lower electronic states (5 atoms): 19 s on 8 vCPUs (Intel Xeon).", "RPBE single point of a molecule in the DFT code, with a search for lower electronic states (5 atoms): 7 s on 8 vCPUs (AMD EPYC).", "HSE06-D3(BJ) single point of a molecule in the DFT code, with a search for lower electronic states (5 atoms): 25 s on 8 vCPUs (AMD EPYC).", "ωB97M-V single point of a molecule in the DFT code, with a search for lower electronic states (5 atoms): 38 s on 8 vCPUs (AMD EPYC).", "rev-vdW-DF2 single points on 3 structures in the DFT code, with a search for lower electronic states (149 atoms): 629 s on 16 vCPUs (Intel Xeon).", "RPBE single points on 3 structures in the DFT code, with a search for lower electronic states (149 atoms): 258 s on 16 vCPUs (AMD EPYC 9755).", "HSE06-D3(BJ) single points on 3 structures in the DFT code, with a search for lower electronic states (149 atoms): 50 s on one H100.", "ωB97M-V single points on 3 structures in the DFT code, with a search for lower electronic states (149 atoms): 87 s on one H100.", "r²SCAN+rVV10 force constants by finite differences in the DFT code, 4 runs (144 to 149 atoms): 710 to 2,563 s each on 16 vCPUs (AMD EPYC 9755, Intel Xeon, Intel Xeon 6975P-C).", "r²SCAN+rVV10 force constants by finite differences in the DFT code (5 atoms): 88 s on 8 vCPUs (AMD EPYC)."]}